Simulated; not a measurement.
{"formula": "Ba3Bi2TeO9", "space_group": "P-3c1", "property": "relaxed structure and ground state", "method": {"name": "r²SCAN+rVV10", "program": "dft", "spin_orbit_shift_from": {"band gap": "r²SCAN+rVV10+SOC", "formation energy": "r²SCAN+rVV10+SOC"}, "in_general": "The crystal is relaxed with density functional theory in a plane-wave PAW code, using r²SCAN+rVV10, with spin. That is r²SCAN, a meta-GGA functional, with the nonlocal rVV10 term for dispersion forces. DFT starts from a learned potential's guess (PET-MAD or PET-OMat) where that lies near the starting structure, and from the starting structure too where the guess goes far. A few collinear magnetic orders are tried wherever a moment survives, and the relaxation keeps the starting symmetry unless such an order lowers it. All this is at 0 K, for perfectly ordered crystals, without zero-point energy, spin–orbit coupling or a Hubbard U."}, "values": {"volume_Å3_per_atom": 16.29, "density_g_per_cm3": 7.49, "formation_energy_eV_per_atom": -2.175, "cohesive_energy_eV_per_atom": 4.84, "band_gap_eV": 2.54, "least_direct_gap_eV": 2.68, "formation_energy_with_spin_orbit_eV_per_atom": -2.109, "band_gap_with_spin_orbit_eV": 1.74, "magnetic_order": "none"}, "structure": {"cell": {"a": 6.194, "c": 14.711}, "sites": [["Ba", "2a", 0, 0, 0.25], ["Ba", "4d", "1/3", "2/3", 0.0821], ["Bi", "4d", "1/3", "2/3", 0.3333], ["Te", "2b", 0, 0, 0], ["O", "6f", 0.4461, 0, 0.25], ["O", "12g", 0.0756, 0.2858, 0.9243]], "relaxed_in": "r²SCAN+rVV10", "starting_structure": "a measured one from the Crystallography Open Database", "before_relaxation": {"space_group": "P-3c1", "cell": {"a": 6.183, "c": 14.864}, "sites": [["Ba", "2a", 0, 0, 0.25], ["Ba", "4d", "1/3", "2/3", 0.081], ["Bi", "4d", "1/3", "2/3", 0.3314], ["Te", "2b", 0, 0, 0], ["O", "6f", 0.4543, 0, 0.25], ["O", "12g", 0.0866, 0.2882, 0.926]]}}, "measured": ["Measured at an unlisted temperature: a = 6.183 Å and c = 14.864 Å (Park and Woodward, International Journal of Inorganic Materials 2, 153, 2000; COD 1521722). The relaxed volume is 0.7% smaller. In the measured cell, the relaxed fractional coordinates put every atom within 0.07 Å of its measured place."], "notes_on_the_results": {"notes": ["Relaxed Ba₃Bi₂TeO₉: space group P-3c1, 30 atoms in the primitive cell, 16.29 Å³ per atom, 7.49 g/cm³", "Neighbours: Ba1 has 12 O (3 at 2.76, 6 at 3.02 and 3 at 3.43 Å) [distorted BaO₁₂ cuboctahedron]. Ba2 has 9 O (3 at 2.69, 3 at 3.07 and 3 at 3.12 Å) [3 more O at 3.52 Å]. Bi has 6 O (3 at 2.19 and 3 at 2.48 Å). Te has 6 O at 1.94 Å [TeO₆ octahedron]. O1 has 2 Bi at 2.19 Å (162° apart) and 4 Ba (1 at 2.76, 2 at 3.07 and 1 at 3.43 Å). O2 has 1 Te at 1.94 Å, 1 Bi at 2.48 Å and 3 Ba (1 at 2.69, 1 at 3.02 and 1 at 3.12 Å). The shortest Ba–Bi distance is 3.66 Å and Ba–Te 3.68 Å.", "Formation energy: −2.175 eV per atom, from bcc Ba (space group Im-3m), rhombohedral Bi (space group R-3m), trigonal Te (space group P3_121) and O₂ molecules.", "Magnetism: no moments survive from a start with parallel spins.", "Band gap (r²SCAN+rVV10): 2.54 eV, indirect, from a point near k = (0.01, 0.25, 0.11) to Γ. The least direct gap is 2.68 eV, at Γ. Here k is in the reciprocal axes of the conventional cell.", "Band gap in r²SCAN+rVV10, with spin–orbit coupling: 1.74 eV, against 2.54 eV without it. With it the least direct gap is 1.90 eV.", "In r²SCAN+rVV10 the coupling raises the formation energy by 0.066 eV per atom, to −2.109."]}, "run_times": {"this_calculation": ["r²SCAN+rVV10 single point, 2 runs (30 atoms): 7 s (72 k-points) and 15 s (36 k-points, spin-polarised) on 16 vCPUs (AMD EPYC).", "r²SCAN+rVV10 single point (30 atoms, 36 k-points): 12 s on 4 vCPUs (Intel Xeon).", "r²SCAN+rVV10 relaxation (30 atoms, 36 k-points, 6 steps): 17 s on 16 vCPUs (AMD EPYC).", "r²SCAN+rVV10 single point with band energies, 3 runs (30 atoms, 36 k-points): from 16 s (bands at 38 k-points) to 18 s (bands at 34 k-points) on 16 vCPUs (AMD EPYC), summing to 51 s.", "r²SCAN+rVV10+SOC single point with band energies, 2 runs (30 atoms, 36 k-points): 23 s (bands at 10 k-points) and 23 s (with a search for the band edges over many further k-points) on 16 vCPUs (AMD EPYC).", "Together these used 37 vCPU-minutes."]}}